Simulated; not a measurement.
{"formula": "Y3ScO6", "space_group": "Ia-3", "property": "vacancy", "of": {"defect": "O vacancy", "charge": 0}, "method": {"name": "r²SCAN supercell, relaxed in a fixed cell", "program": "dft", "known_error": "In 25 pure metals the vacancy's energy was 0.3 eV from the measured one on average and up to 1.1 eV off, and O's in twelve oxides 0.8 eV and up to 1.9; no alloy or metallic compound was checked, and of magnetic compounds only two oxides, whose O vacancies were 0.3 and 0.9 eV too high."}, "notes": ["It is in a supercell of 80 atoms that repeats every 10.4 Å.", "In the compound the chemical potential of O is at most its element's, and wherever it is lower, the vacancy costs less by as much.", "Only the neutral defect was calculated, though in a crystal with a gap a charged one may cost less.", "The remaining notes are on the crystal's structure and ground state.", "The gap in r²SCAN is typically 20 to 30% too narrow, by our tests."], "caution": "The crystal's structure or ground state is in some doubt; see the notes after the results.", "values": {"formation_energy_with_its_atom_put_in_its_element_eV": 6.91, "the_same_with_no_atom_moved_eV": 7.06, "element_as": "O₂ molecules", "change_of_net_moment_muB": 0.0}, "structure": {"cell": {"a": 10.421}, "sites": [["Y", "24d", 0.2856, 0, 0.25], ["Sc", "8a", 0, 0, 0], ["O", "48e", 0.0921, 0.1357, 0.6277]], "relaxed_in": "r²SCAN", "starting_structure": "an ordered model of a disordered alloy, made by putting other elements into a structure from the Materials Project or the Crystallography Open Database and relaxing it with the learned potential PET-OMat"}, "ground_state": {"method": "r²SCAN", "program": "dft", "energy_above_hull_meV_per_atom": 29, "magnetic_order": "none"}, "notes_on_the_results": {"notes": ["Relaxing moves the nearest atoms: 1 Sc by 0.12 Å outwards; 3 Y by 0.04 Å outwards on average.", "The crystal's gap in r²SCAN is 4.33 eV, and the vacancy leaves 2.0 electrons in it, about 3.2 eV above the valence band.", "A learned potential (PET-OMat) gave DFT its first guess, and found no other low minimum by pushing the atoms around this vacancy.", "The remaining notes are on the crystal's structure and ground state.", "The crystal lies 29 meV per atom above another structure of this formula, one built by analogy with a form of Ho₃ScO₆, in space group R-3."]}, "run_times": {"this_property": ["The learned potential PET-OMat, relaxations of a supercell with a vacancy (79 atoms, 1 defect position): 29 s on 16 vCPUs (Intel Xeon).", "r²SCAN relaxation in a fixed cell, 3 runs (4 k-points): from 19 s (80 atoms, 5 steps) to 70 s (79 atoms, spin-polarised, 5 steps) on 16 vCPUs (AMD EPYC), summing to 1.9 min.", "r²SCAN single point, 5 runs (79 atoms, spin-polarised): from 49 s (4 k-points) to 4.1 min (3×3×3 k-mesh) on 16 vCPUs (AMD EPYC), summing to 8.0 min.", "r²SCAN single point, 2 runs (40 atoms): 12 s (2×2×2 k-mesh) and 25 s (54 k-points) on 4 vCPUs (AMD EPYC).", "Together these used 2.8 vCPU-hours.", "Its runs, timed or not, include those on the perfect crystal, but not any shared ones behind its element's energy."]}}